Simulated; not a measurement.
{"material": "A free film of monoclinic (P2₁/c) Hf0.5Zr0.5O2 with (111) faces, 5 layers of cations thick, at its crystal's own lattice, with 4 × (O added as a peroxide) on each face of the cell", "series": ["A free film of monoclinic (P2₁/c) Hf0.5Zr0.5O2 with (111) faces, 5 layers of cations thick, at its crystal's own lattice, with both faces ended alike. What changes is the ending.", "A free film of a compound in the phase monoclinic (P2₁/c) with (111) faces, 5 layers of cations thick, at its crystal's own lattice, with 4 × (O added as a peroxide) on each face of the cell. What changes is the compound.", "A free film of Hf0.5Zr0.5O2 with faces that come from the fluorite cube's {111}, 5 layers of cations thick, at its crystal's own lattice, with 4 × (O added as a peroxide) on each face of the cell. What changes is the phase and its face.", "A free film of monoclinic (P2₁/c) Hf0.5Zr0.5O2 with (111) faces, 5 layers of cations thick, at its crystal's own lattice, with n × (O added as a peroxide) on each face of the cell. What changes is the number n."], "method": "Plane-wave PAW DFT in VASP 6.6.1, with static nuclei and a 600 eV cutoff, on a neutral periodic film of Zr10Hf10O48 with 14 Å of vacuum and a dipole correction. It was cut from the crystal's r²SCAN+rVV10 structure (indexed on a cell of 5.107, 5.209 and 5.268 Å at 90.0°, 99.2° and 90.0°), with a face of 7.295 × 7.409 Å at 115.0°. Hf and Zr fill alternate planes, which cross the film. Energies are on a 1×2 k-mesh that is shifted off Γ. Levels are on a 2×2 one with Γ, which can miss a band's edge, and so are HSE06's energies, as differences from r²SCAN+rVV10's. One-shot HSE06 is HSE06's energy and levels on r²SCAN+rVV10's orbitals, without self-consistency. There is no vibrational energy, substrate or electrode. The learned potential PET-MAD, with an electrostatic term of ours, relaxed 986 arrangements of a face on 1 cut of the crystal, with the inside held, and then 48 whole films. It also relaxed 5 starts made from the forms that like films take at another thickness or strain, in a smaller cell or in a like compound, or from its own with Hf and Zr exchanged. This film comes from such a start. With steps from PET-MAD, r²SCAN+rVV10 relaxed 8 structures, and this is the lowest that keeps the phase. The others ended +0.15, +0.38, +0.38, +0.41, +0.43, +0.44 and +0.59 eV from it. No larger cell was searched, and no other phase unless this film or a like one fell into it. Every atom was free, with no symmetry. The other functionals' values are single points on that structure and on its crystal's. By our own marks, a film keeps its phase if at most a twentieth of its middle layers' bonds break, as few are new, and as vectors they lie within 0.42 Å of the crystal's on average. A bond that moves by over 1.2 Å counts as broken.", "known_errors": ["We have no measured energy for this sort of ending.", "The crystals' ionisation energies in HSE06, one-shot or self-consistent, against 9 from photoemission on oxides and GaN: 7% off on average (our mark is 10%), and 3 are too large in size; the changes between them are 71% off (mark 50%), and 24 of 27 go the right way. This missed our marks.", "A search with twice the effort, from another seed, found a lower form, by over 0.02 J/m², in 3 of 34 films with an ending or moved ions that keep their phase. The largest gain was 0.09 J/m², or 8% of their mean surface energy.", "The records give the forms so found, but a film with no such start may have missed as much.", "In PBEsol, Quantum ESPRESSO's energies for each area differ from VASP's by 1.1% on average, in 82 of our bare films.", "On average over the 306 of our bare Hf0.5Zr0.5O2 films that had both, one-shot HSE06 differs from self-consistent HSE06 by 0.2% in the energy for each area, +0.05 eV (+0.6%) in the ionisation energy and +0.13 eV (+2.4%) in the gap."], "thickness_at_the_crystal's_density_nm": 1.41, "r²SCAN+rVV10_phase": "Of the 56 bonds that its middle has as cut, it has broken 0, and it has made 0 new. As vectors they lie 0.07 Å from the crystal's. The coordination there is 6.7. So it keeps its phase.", "energies": {"about": "The film's energy over that of its crystal and the gases, for the area of its two faces, so it's their mean. The cell takes up 4 O2, as free molecules at 0 K.", "surface_energy_J_per_m2": {"r²SCAN+rVV10": 2.128, "r²SCAN": 2.043, "PBEsol": 1.746, "LDA": 1.538, "one-shot HSE06": 2.126, "spread_as_percent_of_the_main_value": 28}, "the_compound's_usual_phase": "monoclinic (P2₁/c)", "the_film's_energy_over_that_phase's_crystal_and_the_gases_meV_per_cation": {"r²SCAN+rVV10": 650.6, "r²SCAN": 624.6, "PBEsol": 533.8, "LDA": 470.3, "one-shot HSE06": 650.2}, "coverage": "8.17 × (O added as a peroxide) per nm²", "energy_of_the_change_from_the_bare_film_eV": {"for": "each (O added as a peroxide)", "r²SCAN+rVV10": 0.37, "r²SCAN": 0.483, "PBEsol": 0.311, "LDA": -0.031, "one-shot HSE06": 0.636, "methods_agree_on_the_sign": "no"}}, "r²SCAN+rVV10_stress": {"about": "The film's stress beyond its crystal's, as the mean of its two faces. It's positive where a face would shrink, and x is along the cell's first axis.", "surface_stress_N_per_m": {"xx": -2.93, "yy": 1.99, "xy": -0.94}}, "levels_eV": {"the_top's_vacuum_over_the_bottom's": {"r²SCAN+rVV10": -0.06, "r²SCAN": -0.06, "PBEsol": -0.05, "LDA": -0.06}, "about_the_edges": "Against the vacuum beside each face. The film's own edges are its last filled and first empty levels, wherever in the film they lie. The crystal's edges are those of the bulk, placed by the mean potential at the middle layers' cations, so they leave out surface states and confinement.", "the_film's_own_edges": {"r²SCAN+rVV10": {"top": {"ionisation_energy": 7.33, "electron_affinity": 3.65}, "bottom": {"ionisation_energy": 7.38, "electron_affinity": 3.71}, "gap": 3.67}, "one-shot HSE06": {"top": {"ionisation_energy": 8.19, "electron_affinity": 3.05}, "bottom": {"ionisation_energy": 8.25, "electron_affinity": 3.11}, "gap": 5.14}}, "the_crystal's_edges": {"r²SCAN+rVV10": {"top": {"ionisation_energy": 7.81, "electron_affinity": 3.55}, "bottom": {"ionisation_energy": 7.87, "electron_affinity": 3.6}, "gap": 4.27}, "one-shot HSE06": {"top": {"ionisation_energy": 8.54, "electron_affinity": 3.1}, "bottom": {"ionisation_energy": 8.6, "electron_affinity": 3.15}, "gap": 5.45}}, "change_in_the_crystal's_ionisation_energy_from_the_bare_film_as_the_faces'_mean": {"r²SCAN+rVV10": 0.56, "one-shot HSE06": 0.56, "methods_agree_on_the_sign": "yes"}, "a_triplet's_energy_over_this_state_in_r²SCAN+rVV10": "about 3.7. "}, "r²SCAN+rVV10_structure": {"about": "Coordinations are Hoppe's effective ones, with their weighted bond lengths. An anion's charge is Bader's, with its hydrogens'. A face's anions are those down to 1.2 Å under its outer layer of cations.", "space_group_within_0.05_A": "P1", "its_cut_leaves_two_like_faces": true, "the_crystal": {"coordination": 6.7, "bond_A": 2.134, "bader_charge_e": 2.66, "anions": ["4 O on 3 cations at 2.09 Å, -1.31 e", "4 O on 4 cations at 2.20 Å, -1.36 e"]}, "layers_of_cations_from_the_top": {"coordination": [7.1, 6.6, 6.7, 6.5, 7.1], "bond_A": [2.142, 2.126, 2.131, 2.125, 2.143], "bader_charge_e": [2.65, 2.66, 2.66, 2.66, 2.64]}, "spacings_between_them_A": [2.864, 2.838, 2.837, 2.864], "their_changes_from_the_crystal's_percent": [1.4, 0.5, 0.4, 1.4], "each_face's_anions_and_any_foreign_ones_inside": {"top": ["2 O on 3 cations at 2.06 Å, -1.28 e", "1 O on 4 cations at 2.19 Å, -1.35 e", "7 O of a peroxide on 2 cations at 2.20 Å, -0.67 e", "1 O of a peroxide on 3 cations at 2.23 Å, -0.75 e"], "bottom": ["2 O on 3 cations at 2.06 Å, -1.28 e", "1 O on 4 cations at 2.20 Å, -1.35 e", "7 O of a peroxide on 2 cations at 2.20 Å, -0.67 e", "1 O of a peroxide on 3 cations at 2.23 Å, -0.76 e"]}, "cell_A": [[7.295, 0.0, 0.0], [-3.13, 6.715, 0.0], [0.0, 0.0, 28.4]], "fractional_positions": {"O": "0.3919 0.8056 0.7531; 0.0204 0.9384 0.7469; 0.8665 0.3095 0.7461; 0.3595 0.2894 0.7381; 0.0656 0.3315 0.7311; 0.5377 0.2522 0.7270; 0.8393 0.7786 0.7258; 0.5149 0.8761 0.7094; 0.1363 0.6861 0.6839; 0.5711 0.5366 0.6744; 0.1088 0.1030 0.6635; 0.7958 0.2574 0.6568; 0.7146 0.9051 0.6382; 0.3652 0.0022 0.6336; 0.2911 0.5122 0.6245; 0.8768 0.6259 0.6221; 0.5307 0.3320 0.5822; 0.9427 0.1808 0.5736; 0.4800 0.8197 0.5664; 0.1372 0.9288 0.5598; 0.0640 0.5664 0.5422; 0.7106 0.6658 0.5327; 0.2633 0.3187 0.5244; 0.6615 0.1623 0.5184; 0.9002 0.9952 0.4813; 0.2973 0.8316 0.4741; 0.8501 0.4869 0.4682; 0.5024 0.5859 0.4581; 0.4288 0.2235 0.4405; 0.0809 0.3325 0.4343; 0.6186 0.9701 0.4252; 0.0314 0.8268 0.4175; 0.6861 0.5281 0.3774; 0.2735 0.6469 0.3751; 0.1965 0.1506 0.3668; 0.8491 0.2475 0.3622; 0.7713 0.8962 0.3433; 0.4534 0.0502 0.3369; 0.9905 0.6155 0.3252; 0.4284 0.4731 0.3156; 0.0502 0.2835 0.2910; 0.7220 0.3771 0.2742; 0.0212 0.8975 0.2722; 0.4929 0.8225 0.2683; 0.2002 0.8614 0.2617; 0.6882 0.8310 0.2543; 0.5430 0.2181 0.2528; 0.1684 0.3604 0.2469", "Hf": "0.2887 0.0008 0.7055; 0.8548 0.0554 0.7004; 0.1705 0.7150 0.6042; 0.6125 0.6442 0.6039; 0.9869 0.3082 0.5060; 0.5468 0.3764 0.5027; 0.3483 0.9667 0.4045; 0.9096 0.0429 0.4040; 0.7453 0.6523 0.3080; 0.2327 0.6030 0.2960", "Zr": "0.3315 0.5538 0.7048; 0.8169 0.4997 0.6925; 0.6525 0.1120 0.5960; 0.2136 0.1881 0.5956; 0.0156 0.7788 0.4975; 0.5744 0.8455 0.4940; 0.9500 0.5096 0.3963; 0.3926 0.4394 0.3957; 0.7080 0.0970 0.2991; 0.2717 0.1516 0.2940"}}, "run_times": ["a crystal's r²SCAN+rVV10 relaxation in VASP, with steps from PET-MAD (12 atoms): 255 s on 16 vCPUs (AMD EPYC).", "a search of the faces with the learned potential PET-MAD, 5 runs (60 to 68 atoms): 207 to 717 s each on 16 vCPUs (AMD EPYC, Intel Xeon).", "a film's r²SCAN+rVV10 relaxation in VASP, with steps from PET-MAD, 9 runs (60 to 68 atoms): 554 to 1,703 s each on 16 vCPUs (AMD EPYC, Intel Xeon).", "relaxations with the learned potential PET-MAD, 5 runs (60 to 68 atoms): 35 to 81 s each on 8 vCPUs (AMD EPYC, Intel Xeon).", "a film's single points in VASP, in r²SCAN+rVV10, r²SCAN, PBEsol and the LDA, with Bader's charges by critic2, 2 runs (60 to 68 atoms): 1,154 to 1,371 s each on 16 vCPUs (AMD EPYC, Intel Xeon).", "a film's r²SCAN+rVV10 single point in VASP, as a triplet (68 atoms): 2,847 s on 16 vCPUs (AMD EPYC).", "a film's one-shot HSE06 single point in VASP, after one in r²SCAN+rVV10 (68 atoms): 1,279 s on 32 vCPUs (AMD EPYC).", "a crystal's single points in VASP, in r²SCAN+rVV10, r²SCAN, PBEsol and the LDA, with Bader's charges by critic2 (12 atoms): 268 s on 8 vCPUs (AMD EPYC).", "a crystal's one-shot HSE06 single point in VASP, after one in r²SCAN+rVV10, 2 runs (12 atoms): 210 to 264 s each on 8 vCPUs (AMD EPYC).", "a crystal's single points in VASP, in r²SCAN+rVV10, r²SCAN, PBEsol and the LDA, with Bader's charges by critic2 (12 atoms): 322 s on 16 vCPUs (AMD EPYC).", "a film's one-shot HSE06 single point in VASP, after one in r²SCAN+rVV10 (60 atoms): 1,545 s on 16 vCPUs (AMD EPYC).", "a molecule's r²SCAN+rVV10 relaxation in VASP, with steps from PET-MAD, and its single points in the other functionals (2 atoms): 832 s on 16 vCPUs (AMD EPYC)."]}